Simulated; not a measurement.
{"guest": "C", "face": "Mo(100)", "about": "C in place of Mo, from the face inwards. That bears on whether it gathers at the face of a growing film of Mo, or is buried in it.", "method": "Plane-wave PAW DFT in VASP 6.6.1, with its usual datasets at 450 eV. rev-vdW-DF2 made the structures, from the proposals of the learned potential PET-MAD. RPBE, BEEF-vdW and r²SCAN+rVV10 are single points on those, with all lengths scaled to each one's own lattice. The face is an ideal one, in a small cell with no other defect, and energies are electronic unless they say otherwise. The slab is Mo56, 9.3 Å thick with its lowest 16 atoms held, in a cell of 0.79 nm² by 22.9 Å. Its k-mesh is 3×3 for structures and 4×4 shifted for energies, which are extrapolated from a Gaussian smearing of 0.2 eV, and have a dipole correction. The slab's runs have no spin, and each state was tested for a magnet from one start in rev-vdW-DF2. Against rev-vdW-DF2's, lengths are +0.9% in RPBE, +0.6% in BEEF-vdW, +0.0% in r²SCAN+rVV10. The guest is counted from CH4 less 2 H2, in the gas, and the atom that it replaces from solid Mo.", "search": "One Mo atom was replaced in each of 4 of its planes. At each site, PET-MAD relaxed 32 starts up to 1.5 Å off the site, and DFT the lowest one or two that stayed within 2.4 Å of it and left the other atoms on theirs. Any structure in which whole planes of the film had slid was set aside, even if lower, since these values are for the unfaulted film. The guest may be lower between the atoms, on top of the face, or where a neighbour has filled the site, none of which is sought here, and nor is any barrier.", "known_errors": ["Our check against measurements, mostly quoted ones, had only lone atoms in pure metals, with no halogen and only two on a lattice site. It added the interstitials' zero-point energies. For the deepest H's energy against the enthalpy of solution in the bulk, in 14 cases (H), rev-vdW-DF2 was off by a mean 0.11 eV (24% of their mean size), and by 21% in the changes between them, which met our mark. The first figure is 42% in RPBE, 52% in BEEF-vdW and 23% in r²SCAN+rVV10. For the face's state against the deepest, beside the enthalpy of segregation, in 15 cases (C, S, Si and H), rev-vdW-DF2 was off by a mean 0.29 eV (23% of their mean size), and by 56% in the changes between them, which missed our mark. The first figure is 25% in RPBE, 25% in BEEF-vdW and 30% in r²SCAN+rVV10. Those on a lattice site were off by 0.70 eV (50%) and 0.75 eV (79%), against measurements that we had marked beforehand as weak.", "In random samples, the differences between a case's states and tops moved by a mean 0.01 eV (1% of their mean size) and at most 0.10 eV, in 174 cases, with two more k-points each way in rev-vdW-DF2. Lone atoms' formation energies then moved by a mean 0.01 eV (1% of their mean size) and at most 0.14 eV, in 171 cases. The Bader charges' grid wasn't tested.", "Our DFT code, a second code with its own datasets, differed on the energies between states and tops by a mean 0.02 eV (1% of their mean size) and at most 0.14 eV, in 122 cases, and in r²SCAN+rVV10 by a mean 0.02 eV (1% of their mean size) and at most 0.15 eV, in 122 cases. It didn't repeat the formation energies.", "On lattice sites, a larger slab moved those differences in rev-vdW-DF2 by a mean 0.11 eV (13% of their mean size) and at most 0.53 eV, in 18 cases, and the formation energies by a mean 0.09 eV (5% of their mean size) and at most 0.59 eV, in 20 cases.", "Between the atoms, a larger slab moved those differences in rev-vdW-DF2 by a mean 0.08 eV (4% of their mean size) and at most 0.37 eV, in 9 cases, and the formation energies by a mean 0.05 eV (4% of their mean size) and at most 0.20 eV, in 9 cases.", "With three times the starts, on the same potential, 1 of 119 states and 1 of 15 tops were new or over 0.05 eV lower."], "sites": [{"site_under_the_outermost_atoms_Å": 0.0, "the_guest_lies": "beside or over the vacancy, rather than in it", "formation_energy_eV": {"rev-vdW-DF2": 0.86, "RPBE": 1.25, "BEEF-vdW": 1.01, "r²SCAN+rVV10": 1.04, "range": "0.39 eV, 38% of their mean size", "signs": "agree"}, "energy_over_that_at_4.6_Å_eV": {"rev-vdW-DF2": -2.75, "RPBE": -2.72, "BEEF-vdW": -2.86, "r²SCAN+rVV10": -3.13, "range": "0.41 eV, 14% of their mean size", "signs": "agree"}, "in_rev-vdW-DF2": {"move_off_the_site_Å": 1.03, "height_over_the_clean_face's_outermost_atoms_Å": -1.01, "nearest_neighbours_Å": {"Mo": [2.16, 2.17, 2.17, 2.17, 2.18]}, "bader_charge_e": -1.28, "largest_move_of_a_film_atom_Å": 0.45, "it_and_its_neighbours_Å": "C 0.00 0.00 -1.01; Mo -0.02 -2.13 -1.38; Mo 2.13 0.02 -1.38; Mo -0.02 2.14 -1.35; Mo -2.15 0.02 -1.35; Mo -0.01 0.00 -3.19"}}, {"site_under_the_outermost_atoms_Å": 1.4, "the_guest_lies": "beside or over the vacancy, rather than in it", "formation_energy_eV": {"rev-vdW-DF2": 2.01, "RPBE": 2.28, "BEEF-vdW": 2.22, "r²SCAN+rVV10": 2.32, "range": "0.31 eV, 14% of their mean size", "signs": "agree"}, "energy_over_that_at_4.6_Å_eV": {"rev-vdW-DF2": -1.6, "RPBE": -1.69, "BEEF-vdW": -1.65, "r²SCAN+rVV10": -1.84, "range": "0.24 eV, 14% of their mean size", "signs": "agree"}, "in_rev-vdW-DF2": {"move_off_the_site_Å": 1.74, "height_over_the_clean_face's_outermost_atoms_Å": 0.3, "nearest_neighbours_Å": {"Mo": [2.06, 2.06, 2.06, 2.06]}, "bader_charge_e": -1.21, "largest_move_of_a_film_atom_Å": 0.44, "it_and_its_neighbours_Å": "C 0.00 0.00 0.30; Mo 2.01 0.00 -0.12; Mo 0.00 2.02 -0.12; Mo 0.00 -2.02 -0.12; Mo -2.02 0.00 -0.12"}}, {"site_under_the_outermost_atoms_Å": 3.0, "the_guest_lies": "beside or over the vacancy, rather than in it", "formation_energy_eV": {"rev-vdW-DF2": 3.45, "RPBE": 3.8, "BEEF-vdW": 3.67, "r²SCAN+rVV10": 3.94, "range": "0.49 eV, 13% of their mean size", "signs": "agree"}, "energy_over_that_at_4.6_Å_eV": {"rev-vdW-DF2": -0.17, "RPBE": -0.17, "BEEF-vdW": -0.2, "r²SCAN+rVV10": -0.23, "range": "0.06 eV, 31% of their mean size", "signs": "agree"}, "in_rev-vdW-DF2": {"move_off_the_site_Å": 1.21, "height_over_the_clean_face's_outermost_atoms_Å": -4.24, "nearest_neighbours_Å": {"Mo": [2.14, 2.15, 2.15, 2.15, 2.15]}, "bader_charge_e": -1.2, "largest_move_of_a_film_atom_Å": 0.19, "it_and_its_neighbours_Å": "C 0.00 0.00 -4.24; Mo 0.01 0.00 -6.38; Mo -2.13 0.00 -4.55; Mo 0.00 -2.13 -4.54; Mo 0.00 2.13 -4.54; Mo 2.13 0.00 -4.53"}}, {"site_under_the_outermost_atoms_Å": 4.6, "the_guest_lies": "beside or over the vacancy, rather than in it", "formation_energy_eV": {"rev-vdW-DF2": 3.62, "RPBE": 3.97, "BEEF-vdW": 3.87, "r²SCAN+rVV10": 4.17, "range": "0.55 eV, 14% of their mean size", "signs": "agree"}, "in_rev-vdW-DF2": {"move_off_the_site_Å": 1.44, "height_over_the_clean_face's_outermost_atoms_Å": -3.16, "nearest_neighbours_Å": {"Mo": [2.09, 2.09, 2.1, 2.1, 2.16]}, "bader_charge_e": -1.24, "largest_move_of_a_film_atom_Å": 0.44, "it_and_its_neighbours_Å": "C 0.00 0.00 -3.16; Mo -2.09 0.00 -3.09; Mo 2.09 0.00 -3.07; Mo -0.01 -2.09 -3.09; Mo -0.01 2.09 -3.08; Mo -0.01 0.00 -1.00"}}], "doubts": ["Some of these results are doubtful; see the notes after them."], "notes_on_the_results": {"doubts": ["The state at 0.0 Å isn't the lowest that was found. A structure with the guest over 2.4 Å from the site lies 0.24 eV lower, in rev-vdW-DF2 on the structures' mesh, and such structures weren't sought for themselves.", "The state at 1.4 Å isn't the lowest that was found. A structure with one of the film's atoms moved by over 1.5 Å lies 0.20 eV lower, in rev-vdW-DF2 on the structures' mesh, and such structures weren't sought for themselves."]}, "run_times": ["rev-vdW-DF2 single points on a crystal at several volumes in VASP (1 atoms): 353 s on 16 vCPUs (AMD EPYC).", "RPBE single points on a crystal at several volumes in VASP (1 atoms): 25 s on 16 vCPUs (AMD EPYC).", "BEEF-vdW single points on a crystal at several volumes in VASP (1 atoms): 420 s on 16 vCPUs (AMD EPYC).", "r²SCAN+rVV10 single points on a crystal at several volumes in VASP (1 atoms): 94 s on 16 vCPUs (AMD EPYC).", "a search with the learned potential PET-MAD, 5 runs (56 atoms): 50 to 93 s each on 16 vCPUs (AMD EPYC, Intel Xeon).", "rev-vdW-DF2 relaxation of a slab in VASP, with the learned potential PET-MAD choosing the steps, 9 runs (56 atoms): 1,398 to 3,651 s each on 16 vCPUs (AMD EPYC, Intel Xeon).", "rev-vdW-DF2 single point on a slab in VASP, with Bader's charges by critic2, 5 runs (56 atoms): 770 to 1,499 s each on 16 vCPUs (AMD EPYC).", "RPBE, BEEF-vdW and r²SCAN+rVV10 single points on a slab in VASP, 5 runs (56 atoms): 3,040 to 4,106 s each on 16 vCPUs (AMD EPYC, Intel Xeon).", "rev-vdW-DF2 test for spin in VASP, 5 runs (56 atoms): 3,408 to 18,725 s each on 16 vCPUs (AMD EPYC).", "rev-vdW-DF2 relaxation of a molecule, and its single points in four functionals, in VASP, 2 runs (2 to 5 atoms): 132 to 153 s each on 16 vCPUs (AMD EPYC)."]}